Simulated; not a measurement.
{"molecule": "Zr(OiPr)4", "what": "The cross section and rate for the ionisation of tetraisopropoxozirconium by electrons, with its polarisability, in the gas", "formula": "C12H28O4Zr", "ligands": {"OiPr": "isopropoxo"}, "about": "Each species is calculated as one molecule in vacuum, in its lowest form found. Molecules are chosen to fill series, and some have never been made.", "series": ["The ions of M(OiPr)4, in the gas", "The ions of ZrX4, in the gas", "The ions of ZrCl₄₋ₙ(OiPr)ₙ, in the gas", "The ions of Zr(OiPr)ₙ, in the gas"], "method": {"structure": "The lowest form found of the neutral, a singlet, from starts that the learned potential OrbMol-v2 proposed. It was relaxed in ωB97X-D3(BJ), in PySCF.", "cross_section": "The binary-encounter-Bethe (BEB) model of Kim and Rudd (Phys. Rev. A 50, 3954), a formula with no fitted constant, on the binding and kinetic energies of Hartree–Fock orbitals from PySCF 2.15.1. Those are in def2-TZVP. The level with the largest share (93%) of the orbital that ωB97X-D3(BJ)'s ion lacks is moved to ωB97M-V's vertical ionisation energy, as is any that lies above that, and the others keep Hartree–Fock's energies, which are often too deep. The rates depend strongly on those levels, so they're rougher than the peak. It's the total over all the ions that a collision gives, but leaves out excitation followed by autoionisation. Orbitals of like energies are listed together. Atoms beyond Ne have that basis uncontracted, and SBKJC core potentials, after Huo and Kim (Chem. Phys. Lett. 319, 576). Ionisation from those cores is left out.", "on_G₀W₀'s_levels": "The same sum, on ωB97X-D3(BJ)'s orbitals in that basis, with their binding energies from PySCF's G₀W₀ (density-fitted, by analytic continuation), and with no level moved. Each estimates a band of the photoelectron spectrum, without spin–orbit coupling, though beyond about 20 eV a real band often breaks up into satellites. Levels that DFT puts deeper than 40 eV only keep DFT's energies, and are marked so. A level's make-up is Löwdin's, in the free atoms' orbitals.", "dipole_and_polarisability": "ωB97M-V without its VV10 term, in PySCF, with all electrons in x2c-TZVPPall and diffuse functions. The polarisability is the electronic part alone, from the dipole in small static fields."}, "checks_against_measurements": ["On 1 measured peak cross section of a transition metal's compound, BEB on Hartree–Fock's levels is off by 0.30 Å² (2.0%), but that is too few to judge. BEB on G₀W₀'s levels is off by 9.7%.", "The rates, and the cross sections away from the peak, aren't checked.", "On 23 measured first photoelectron bands of transition metals' compounds (mostly closed shells), G₀W₀ is off by a mean of 0.25 eV (2.6%) and at most 0.7 eV, which passes the limit of 5% that was set beforehand. Their deeper levels aren't checked.", "On 16 measured polarisabilities (of hydrides, halides, three metallocenes and OsO4), ωB97M-V is off by a mean of 0.31 Å³ (3.6%), which passes the limit of 6% that was set beforehand, as do its trends. It had no case like this one, so this counts as unchecked."], "vertical_ionisation_energy_eV": {"ωB97M-V": 9.34, "PBE0-D3(BJ)": 8.69, "r²SCAN-D4": 8.2, "B2GP-PLYP-D3(BJ)": 9.17}, "Hartree–Fock_orbitals_[binding_eV,kinetic_eV,electrons]": [[11.1, 53.4, 6, "moved to the ionisation energy"], [11.6, 48.5, 6], [12.0, 43.7, 4], [13.6, 34.5, 8], [13.9, 35.8, 6], [14.1, 36.1, 2], [14.5, 30.1, 8], [14.5, 34.8, 8], [16.0, 35.4, 8], [16.6, 35.7, 8], [17.6, 34.5, 8], [21.3, 41.0, 8], [25.2, 35.1, 8], [27.8, 41.8, 8], [34.8, 67.6, 6], [35.5, 69.1, 2], [42.1, 42.2, 6], [68.8, 27.7, 2], [305.6, 436.0, 24], [558.3, 794.4, 8]], "BEB_cross_section_Å²": {"10 eV": 0.216, "12 eV": 0.984, "15 eV": 3.8, "20 eV": 12.3, "30 eV": 25.8, "50 eV": 37.9, "70 eV": 41.2, "100 eV": 40.9, "200 eV": 33.3, "500 eV": 19.9, "1000 eV": 12.1}, "its_peak": {"eV": 81, "Å²": 41.5}, "BEB_rate_coefficient_for_Maxwellian_electrons_m³_per_s": {"kT = 2 eV": {"value": 6.8e-16, "with_the_methods'_highest_and_lowest_ionisation_energies": [6.8e-16, 1.1e-15]}, "kT = 3 eV": {"value": 6.1e-15, "with_the_methods'_highest_and_lowest_ionisation_energies": [6.1e-15, 7.9e-15]}, "kT = 5 eV": {"value": 4.4e-14, "with_the_methods'_highest_and_lowest_ionisation_energies": [4.4e-14, 5e-14]}, "kT = 10 eV": {"value": 2.5e-13, "with_the_methods'_highest_and_lowest_ionisation_energies": [2.5e-13, 2.7e-13]}}, "on_G₀W₀'s_levels": {"G₀W₀_levels_[binding_eV,kinetic_eV,electrons,make-up]": [[9.6, 58.3, 6, "71% O 2p"], [10.1, 53.1, 4, "62% O 2p, 21% C 2p"], [10.3, 50.1, 2, "55% O 2p, 22% C 2p"], [10.7, 46.3, 4, "39% O 2p, 31% C 2p"], [12.6, 34.8, 10, "53% C 2p, 33% H 1s"], [12.8, 35.3, 6, "43% C 2p, 32% H 1s"], [13.4, 36.6, 8, "48% C 2p, 28% H 1s"], [13.6, 31.0, 6, "55% C 2p, 34% H 1s"], [13.8, 27.4, 2, "59% C 2p, 37% H 1s"], [14.6, 34.0, 8, "60% C 2p"], [15.2, 35.3, 8, "56% C 2p"], [16.0, 34.7, 8, "50% C 2p, 22% O 2p"], [19.0, 42.1, 8, "27% H 1s, 26% C 2s"], [22.3, 35.9, 8, "48% C 2s, 33% H 1s"], [24.1, 43.7, 8, "49% C 2s, 22% H 1s"], [29.5, 67.9, 8, "57% O 2s"], [37.0, 41.1, 6, "90% Zr 4p"], [60.4, 27.8, 2, "96% Zr 4s", "DFT's"], [279.7, 435.5, 24, "99% C 1s", "DFT's"], [522.1, 793.8, 8, "100% O 1s", "DFT's"]], "BEB_cross_section_Å²": {"10 eV": 0.116, "12 eV": 1.46, "15 eV": 5.81, "20 eV": 16.3, "30 eV": 31.5, "50 eV": 44.4, "70 eV": 47.4, "100 eV": 46.6, "200 eV": 37.4, "500 eV": 22.2, "1000 eV": 13.5}, "its_peak": {"eV": 77, "Å²": 47.6}, "BEB_rate_coefficient_for_Maxwellian_electrons_m³_per_s": {"kT = 2 eV": 9.4e-16, "kT = 3 eV": 8.3e-15, "kT = 5 eV": 5.8e-14, "kT = 10 eV": 3.1e-13}, "agreement": "Its first level, at 9.58 eV, is 3% above ωB97M-V's vertical ionisation energy. Its peak is 15% above that on Hartree–Fock's levels, and its rate at kT = 3 eV is 37% above theirs."}, "in_ωB97M-V": {"dipole_moment_D": 0.45, "mean_polarisability_Å³": 31.4}, "atoms_in_ωB97X-D3(BJ)_Å": "Zr 0.000 0.000 0.000; C -1.873 3.525 -0.662; C -1.599 2.393 -1.648; C -2.882 1.734 -2.145; O -0.774 1.429 -1.044; H -2.417 3.139 0.215; H -2.479 4.319 -1.128; H -0.927 3.968 -0.314; H -1.053 2.806 -2.518; H -3.525 2.461 -2.667; H -2.649 0.913 -2.840; H -3.447 1.317 -1.295; C 3.952 -0.042 0.633; C 3.236 -0.080 -0.715; C 3.512 1.166 -1.552; O 1.852 -0.218 -0.513; H 3.717 -0.945 1.217; H 5.044 0.014 0.500; H 3.624 0.838 1.211; H 3.585 -0.968 -1.276; H 4.587 1.270 -1.767; H 2.968 1.114 -2.507; H 3.175 2.066 -1.012; C -2.665 -2.360 -1.860; C -1.645 -2.774 -0.803; C -0.626 -3.774 -1.343; O -0.981 -1.637 -0.314; H -2.153 -1.896 -2.719; H -3.236 -3.230 -2.223; H -3.373 -1.627 -1.444; H -2.184 -3.241 0.044; H -0.074 -3.332 -2.189; H 0.101 -4.041 -0.560; H -1.120 -4.695 -1.690; C -1.017 2.286 3.143; C -0.077 1.084 3.135; C 1.357 1.469 3.489; O -0.105 0.468 1.872; H -2.038 1.975 2.874; H -0.679 3.035 2.409; H -1.048 2.759 4.138; H -0.438 0.347 3.878; H 1.738 2.210 2.767; H 1.414 1.905 4.499; H 2.012 0.585 3.453", "run_times": ["ωB97X-D3(BJ) relaxations of a neutral species, with its vibrations, and its single points in four functionals and with spin–orbit coupling, and its ions at that structure, its Hartree–Fock orbitals and its dipole in small fields, in PySCF (45 atoms): 17,620 s on 32 vCPUs (Intel Xeon).", "ωB97X-D3(BJ) single points of a neutral and its cation, with the neutral's Hartree–Fock orbitals and G0W0 levels, in PySCF (45 atoms): 1,954 s on 32 vCPUs (AMD EPYC)."]}